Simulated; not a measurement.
{"formula": "Eu3Fe5O12", "space_group": "Ia-3d", "property": "relaxed structure and ground state", "method": {"name": "revPBE", "program": "dft", "in_general": "The crystal is relaxed with density functional theory in a plane-wave PAW code, using revPBE, a GGA functional, with spin. DFT starts from a learned potential's guess (PET-MAD or PET-OMat) where that lies near the starting structure, and from the starting structure too where the guess goes far. A few collinear magnetic orders are tried wherever a moment survives, and the relaxation keeps the starting symmetry unless such an order lowers it. All this is at 0 K, for perfectly ordered crystals, without zero-point energy, spin–orbit coupling, a Hubbard U or long-range dispersion forces.", "caveats": ["The ground state's runs didn't search the filling of the open d or f shell, so a state of lower energy, perhaps with a gap, may have been missed."]}, "notes": ["Eu's 4f electrons are in the valence. Functionals often place such levels poorly, and we haven't tested revPBE on them."], "caution": "Some of these results are doubtful; see the notes after them.", "values": {"volume_Å3_per_atom": 12.71, "density_g_per_cm3": 6.05, "formation_energy_eV_per_atom": -1.814, "band_gap_eV": 0.0, "magnetic_order": "ferrimagnetic", "net_spin_moment_μB_per_formula_unit": 23.0, "largest_atomic_spin_moment_μB": 6.18}, "structure": {"cell": {"a": 12.671}, "sites": [["Eu", "24c", 0.125, 0, 0.25], ["Fe", "16a", 0, 0, 0], ["Fe", "24d", 0.375, 0, 0.25], ["O", "96h", 0.0306, 0.0522, 0.6501]], "relaxed_in": "revPBE", "starting_structure": "a measured one from the Crystallography Open Database", "before_relaxation": {"space_group": "Ia-3d", "cell": {"a": 12.497}, "sites": [["Eu", "24c", 0.125, 0, 0.25], ["Fe", "16a", 0, 0, 0], ["Fe", "24d", 0.375, 0, 0.25], ["O", "96h", 0.0278, 0.0555, 0.6485]]}}, "measured": ["Measured at an unlisted temperature: a = 12.497 Å (Izvestiya Akademii Nauk SSSR, Neorganicheskie Materialy 9, 809, 1973; COD 1525933). The relaxed volume is 4.2% larger. In the measured cell, the relaxed fractional coordinates put every atom within 0.06 Å of its measured place."], "notes_on_the_results": {"notes": ["Relaxed Eu₃Fe₅O₁₂: space group Ia-3d, 80 atoms in the primitive cell, 12.71 Å³ per atom, 6.05 g/cm³", "Neighbours: Eu has 8 O (4 at 2.43 and 4 at 2.56 Å). Fe1 has 6 O at 2.05 Å [FeO₆ octahedron, angles 86 to 94°]. Fe2 has 4 O at 1.86 Å [FeO₄ tetrahedron, angles 100 to 114°]. O has 2 Fe at 1.86 and 2.05 Å (130° apart) and 2 Eu at 2.43 and 2.56 Å. The shortest Eu–Fe distance is 3.17 Å, Fe–Fe 3.54 Å and Eu–Eu 3.88 Å.", "Formation energy: −1.814 eV per atom, from bcc Eu (space group Im-3m, antiferromagnetic in revPBE), ferromagnetic bcc Fe (space group Im-3m) and O₂ molecules.", "A moment of about 6 μB marks Eu as trivalent, or nearly so. The real trivalent ion has no moment in its ground state, since its orbital moment, which is left out here, cancels its spin. Functionals also tend to put its one empty majority-spin 4f level too low, which can make a gap far too narrow.", "Magnetism: undecided, since the lowest states are too close to rank with confidence. One has a net moment of 13.2 μB per formula unit, and the results here are for another, which is ferrimagnetic, with a net moment of 23.00 μB per formula unit (μ₀M = 1.054 T). Fe spins are opposed in all of the Fe1–Fe2 pairs at 3.54 Å and in none of the Fe2–Fe2 pairs at 3.88 Å. The moments within atomic spheres, whose radii are about 0.4 of each atom's shortest bond and so grow with it, are Eu 6.18, Fe1 −3.57, Fe2 3.18, O 0.04 μB.", "This is the lowest state found from 102 collinear starts. On one structure close to the final one, rougher runs with fewer k-points give the states these energies in meV per Eu or Fe atom, by the share of pairs that are opposed: this order (all of Fe1–Fe2 at 3.54 Å and none of Eu–Fe2 at 3.17 Å), −227; all of Fe1–Fe2 at 3.54 Å and all of Eu–Fe2 at 3.17 Å, −217; 7/12 of Fe1–Fe2 at 3.54 Å and half of Eu–Fe2 at 3.17 Å, −155; Eu opposed to Fe (none of Fe1–Fe2 at 3.54 Å and all of Eu–Fe2 at 3.17 Å), −36; parallel, 0. With each relaxed and with the full k-points, this state lies 184 meV per Eu or Fe atom below parallel spins. The list leaves out further states, from −148 up.", "Band gap (revPBE): none, or under 0.05 eV. Its Fermi level lies about 0.3 eV below a gap of about 0.6 eV, with 12 holes between them for every 80 atoms. The density of states at the Fermi level, averaged over about 0.1 eV, is 0.72 per eV per atom. Its spin polarisation is 100%, in favour of the majority spin. It is a half-metal: the minority spin has a gap of 1.20 eV, with the Fermi level 0.25 eV above the gap's lower edge."], "on_the_method": {"caveats": ["A moment of about 6 μB marks Eu as trivalent, or nearly so. The real trivalent ion has no moment in its ground state, since its orbital moment, which is left out here, cancels its spin. Functionals also tend to put its one empty majority-spin 4f level too low, which can make a gap far too narrow."]}}, "run_times": {"this_calculation": ["The learned potential PET-OMat, first guess at the structure, which DFT may not use (80 atoms): 8 s on 4 vCPUs (AMD EPYC).", "revPBE single point, 110 runs (spin-polarised): from 16 s to 6.2 min (both of those: 80 atoms, 3×3×3 k-mesh, light settings) on 16 vCPUs, summing to 2.6 h.", "revPBE relaxation, 10 runs (80 atoms, spin-polarised): from 1.7 min (4×4×4 k-mesh, 7 steps) to 13 min (4×4×4 k-mesh, 8 steps) on 16 vCPUs, summing to 66 min.", "revPBE relaxation (160 atoms, 32 k-points, spin-polarised, 10 steps): 23 min on 32 vCPUs (AMD EPYC).", "revPBE single point, with its SCF unconverged (80 atoms, 3×3×3 k-mesh, spin-polarised, light settings): 49 min on 16 vCPUs (AMD EPYC).", "revPBE single point (80 atoms, 3×3×3 k-mesh, spin-polarised, light settings): 2.3 h on 32 vCPUs (AMD EPYC).", "revPBE single point with band energies, 3 runs (80 atoms, 5×5×5 k-mesh, spin-polarised): from 1.9 min (bands at 2 k-points) to 2.8 min (bands at 19 k-points) on 16 vCPUs, summing to 7.0 min.", "Together these used 161 vCPU-hours."]}}